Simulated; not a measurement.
{"formula": "ZnZrN2", "space_group": "P3m1", "property": "point defect", "of": {"defect": "interstitial H"}, "method": {"name": "HSE06 supercell at one k-point, with the atoms held where r²SCAN left them after a search in PBEsol, and corrected for its size", "program": "VASP 6.6.1, with our DFT code for the band gap and the permittivities, and pydefect 0.10.1 for the correction", "known_error": "Hydrogen's levels were 0.09 eV from measured ones on average in eight semiconductors, though in wide gaps it came out deep where a shallow state is also seen."}, "notes": ["Charges from +1 to −1 were calculated, in a supercell of 72 atoms whose images lie 9.8 Å apart. There, at one mean-value k-point, away from Γ, VASP relaxed twelve defect structures with PBEsol, and then, with r²SCAN, the best at each charge that the defect held. A relaxation stops, often at its first step in the second functional, once it is predicted to gain under 4 meV more in the first or 8 meV in the second, and that gain is counted. One that runs out of steps may have up to 50 meV left. The size correction (after Kumagai and Oba) uses a static permittivity of 14 to 48 by axis.", "Only its likeliest places were calculated, so a lower one may have been missed. Only the nearest neighbours are listed, so longer bonds may be left out.", "The remaining notes are on the crystal's structure and ground state.", "The gap in r²SCAN is typically 20 to 30% too narrow, by our tests."], "caution": "Some of these results are doubtful; see the notes after them.", "structure": {"cell": {"a": 3.279, "c": 5.274}, "sites": [["Zn", "1a", 0, 0, 0], ["Zr", "1b", "1/3", "2/3", 0.4479], ["N", "1a", 0, 0, 0.6332], ["N", "1c", "2/3", "1/3", 0.1898]], "relaxed_in": "r²SCAN", "starting_structure": "a calculated one from the Materials Project"}, "values": {"host_band_gap_eV": 3.21, "stable_charges": [1, -1], "transition_levels": [{"charges": "+1/-1", "above_valence_band_eV": 2.37, "below_conduction_band_eV": 0.84}]}, "ground_state": {"method": "r²SCAN", "program": "our DFT code", "energy_above_hull_meV_per_atom": 0, "magnetic_order": "none"}, "notes_on_the_results": {"notes": ["VASP then ran HSE06 on four of the defect's structures and on the perfect cell, with the atoms held. Those are the states that were stable in r²SCAN or might become so, and the hybrid hasn't tested any other charge. The valence-band top is the perfect cell's highest level, moved by r²SCAN's step from its k-point to the true top, and the gap of 3.2 eV is HSE06's by our DFT code.", "As the Fermi level rises through the gap, the defect's charge goes from +1 to −1. (+1/−1) lies 2.37 eV above the valence-band top and 0.84 eV below the conduction-band bottom. It takes more than one electron at once (negative U), and there the charge 0 lies 0.67 eV higher.", "Counting from the valence-band top, the study from r²SCAN's energies, in the same gap, has (+1/−1) at 2.30 eV.", "At a charge of +1, it has 1 N at 1.03 Å. At a charge of −1, it has 1 Zr at 1.93 Å and 3 Zn at 1.97 Å.", "HSE06 often makes so wide a gap too narrow, by a few tenths of an eV or, in the widest, by over 2 eV, so levels may lie further from one edge or both than is given, and one just inside the true gap may be missed."]}, "run_times": {"this_property": ["Our DFT code, r²SCAN single point (4 atoms, 240 k-points): 5 s on 4 vCPUs (AMD EPYC).", "Our DFT code, HSE06 single point with band energies, 2 runs (4 atoms, 240 k-points): 15 s (bands at 1 k-point) and 16 s (bands at 2 k-points) on 16 vCPUs (AMD EPYC).", "Our DFT code, r²SCAN single point with band energies (4 atoms, 450 k-points, bands at 4 k-points): 5 s on 4 vCPUs (AMD EPYC).", "Our DFT code, r²SCAN DFPT Γ-point phonons, permittivity and Born charges with their ground state (4 atoms, 240 k-points, further k-points of its own for the field's response): 20 s on 4 vCPUs (AMD EPYC).", "pydefect, finite-size charge corrections, 18 runs: 2 to 4 s each on 4 vCPUs (AMD EPYC), summing to 56 s.", "Its runs, timed or not, include those on the perfect crystal, and the semilocal search for the defect's structures."]}}